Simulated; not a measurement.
{"formula": "MoO3", "space_group": "Pnma", "property": "an insulator's quasiparticle gap, as photoemission measures it", "method": {"name": "G₀W₀, starting from the crystal as relaxed in r²SCAN+rVV10", "program": "dft", "settings": {"start": "PBE"}, "as_run": ["G₀W₀ from PBE, by the DFT code, on the structure that r²SCAN+rVV10 relaxed in the DFT code, with the screening's full dependence on frequency and without spin–orbit coupling or phonons."], "by_quantity": ["band gap, least direct gap: G₀W₀ from PBE"], "in_general": "One step of many-body perturbation theory corrects a starting functional's band edges for screened exchange and correlation. Excitons, phonons and spin–orbit coupling, which usually lower absorption edges, are left out. Started from r²SCAN it averaged 0.1 eV above 24 simple solids' measured gaps, and started from HSE06 0.3, scattering by 0.2. From r²SCAN, shallow filled d levels left gaps too narrow, by 1.4 eV in CuCl and 0.5 in ZnO, probably partly because our basis is incomplete. The DFT code calculates the quasiparticle levels. Our own scripts extrapolate them in plane waves and k-points, interpolate the corrections onto the crystal's denser bands, and for heavy atoms may estimate spin–orbit coupling from its effect in r²SCAN.", "caveats": ["One step of GW depends on its start. From PBE it usually leaves gaps too narrow, most with shallow filled d levels, or where it more than doubles PBE's gap."]}, "notes": ["G₀W₀ from PBE, by the DFT code, on the structure that r²SCAN+rVV10 relaxed in the DFT code, with the screening's full dependence on frequency and without spin–orbit coupling or phonons."], "caution": "Some of these results are doubtful; see the notes after them.", "structure": {"cell": {"a": 13.766, "b": 3.677, "c": 3.907}, "sites": [["Mo", "4c", 0.105, 0.25, 0.0779], ["O", "4c", 0.0889, 0.25, 0.5205], ["O", "4c", 0.2256, 0.25, 0.0345], ["O", "4c", 0.4338, 0.25, 0.4999]], "relaxed_in": "r²SCAN+rVV10", "starting_structure": "a measured one from the Crystallography Open Database"}, "values": {"band_gap_by_G₀W₀_from_PBE_in_eV": 3.56, "least_direct_gap_by_G₀W₀_from_PBE_in_eV": 4.49, "excess_of_the_least_direct_gap_over_the_band_gap_by_G₀W₀_from_PBE_in_eV": 0.92}, "notes_on_the_results": {"notes": ["Band gap by G₀W₀: 3.56 eV, indirect, from the zone-boundary point k = (0, 0.5, 0.5) to Γ. The least direct gap is 4.49 eV, at Γ. Here k is in the reciprocal axes of the conventional cell.", "In PBE, G₀W₀'s two edge states lie 2.02 eV apart. With bare exact exchange in place of PBE's exchange and correlation they would lie 11.7 eV apart, so screening takes back 8.2 eV. The quasiparticles' weights Z are 0.72 at the top and 0.76 at the bottom.", "Convergence: 30 k-points, with the screening and the empty bands cut off at 100 eV, give an unconverged 3.43 eV. Extrapolating the mesh, from 12 and 30 points, changes that by −0.01 eV. Extrapolating the basis, by runs with harder PAW files and cutoffs of up to 260 eV on a coarser mesh, and by a remainder that is fitted to higher cutoffs in small cells, changes it by +0.14 eV. An edge lies between the mesh's points, where the correction is interpolated. The numerical error is about ±0.07 eV, mostly from the basis.", "Spin–orbit coupling changes r²SCAN's gap by under 0.02 eV."], "on_the_method": {"caveats": ["An edge lies between the mesh's points, where the correction is interpolated. The numerical error is about ±0.07 eV, mostly from the basis."], "uncertainty_of_the_calculation": {"band gap": "0.07 eV"}}}, "run_times": {"this_calculation": ["G₀W₀@PBE quasiparticle energies with their ground state, 4 runs (16 atoms): from 68 s (4 k-points, 513 bands, 100 eV screening cutoff) to 5.5 min (4 k-points, 1,016 bands, 165 eV screening cutoff) on 4 vCPUs (Intel Xeon), summing to 13 min.", "G₀W₀@PBE quasiparticle energies with their ground state, 2 runs (16 atoms): 10 min (4 k-points, 1,947 bands, 260 eV screening cutoff) and 12 min (30 k-points, 513 bands, 100 eV screening cutoff) on 16 vCPUs (Intel Xeon).", "r²SCAN+rVV10 single point with band energies (16 atoms, 50 k-points, bands at 12 k-points): 12 s on 4 vCPUs (AMD EPYC).", "r²SCAN single point, 2 runs (16 atoms): 5 s (50 k-points) and 10 s (196 k-points) on 4 vCPUs (AMD EPYC).", "r²SCAN single point with band energies (16 atoms, 50 k-points, bands at 67 k-points): 10 s on 16 vCPUs (Intel Xeon).", "r²SCAN single point with band energies (16 atoms, 50 k-points, bands at 8 k-points): 6 s on 4 vCPUs (AMD EPYC).", "r²SCAN+SOC single point with band energies (16 atoms, 50 k-points, with a search for the band edges over many further k-points): 2.8 min on 16 vCPUs (AMD EPYC).", "Together these used 7.6 vCPU-hours."]}}